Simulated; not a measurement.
{"formula": "Ca2ZnSn3", "space_group": "P6_3/mmc", "property": "optical response and colour of a metal", "method": {"name": "r²SCAN", "program": "dft", "known_error": "In our tests on 21 metals, its reflectance near 633 nm missed the measured one by 4 percentage points in the median, but by 19 to 28 in copper, TiN and AuAl₂, and in an earlier test by 38 in VN."}, "notes": ["The spectrum is that of independent particles, without local fields or spin–orbit coupling. The free electrons' damping isn't calculated, but taken as 0.1 eV. The transitions between bands are smeared by 0.1 eV, and their lifetimes, which would smooth peaks and dips, are left out.", "A reflectance is a flat surface's at normal incidence, and the colour is that of its mirror reflection in daylight. They and ε are means over polarisations. The film is free-standing and has that mean ε, and the sunlight is AM1.5G. The sphere is far smaller than the wavelength, and a value for a range is a mean over photon energy."], "caution": "Some of these results are doubtful; see the notes after them.", "values": {"unscreened_plasma_energy_of_free_electrons_eV": null, "polarisation_of_plasmon_and_onset": "none, as they are those of the mean ε", "lowest_plasmon_eV": null, "interband_onset_eV": null, "reflectance_percent": {"450 nm": 59, "550 nm": 59, "633 nm": 56, "650 nm": 54}, "permittivity_at_633_nm": {"ε1": 25, "ε2": 30}, "interband_ε2": {"0.5 eV": 1.4, "0.75 eV": 2.6, "1 eV": 5.7, "1.25 eV": 10, "1.5 eV": 19, "2 eV": 34, "3 eV": 21, "5 eV": 6.3}, "colour_CIELAB": {"L*": 81, "a*": 0, "b*": 0, "C*": 1}, "sunlight_absorbed_by_an_opaque_piece_percent": 48, "daylight_through_a_10_nm_film_percent": 13, "width_of_hyperbolic_range_eV": 0.0, "absorption_of_a_small_sphere_in_water_um2_per_um3": {"400 to 700 nm": 9.4, "700 to 1350 nm": 1.7}, "mean_interband_ε2_from_800_to_2500_nm": 7.5}, "structure": {"cell": {"a": 4.53, "c": 18.634}, "sites": [["Ca", "4e", 0, 0, 0.1376], ["Zn", "2c", "1/3", "2/3", 0.25], ["Sn", "2d", "1/3", "2/3", 0.75], ["Sn", "4f", "1/3", "2/3", 0.0339]], "relaxed_in": "r²SCAN", "starting_structure": "a calculated one, made by putting other elements into a structure from the Materials Project or the Crystallography Open Database and relaxing it with the learned potential PET-OMat"}, "ground_state": {"method": "r²SCAN", "program": "dft", "energy_above_hull_meV_per_atom": 32, "magnetic_order": "none"}, "notes_on_the_results": {"notes": ["In this method it is a semimetal, whose few free carriers depend on how the Fermi level is smeared. Their plasma energy comes out about 1.4 eV (1.4 across c and 1.5 along c), which is too rough to count as a value, and the plasmon gets none either.", "Up to 8 eV, the mean ε₂ of the transitions between bands has local peaks of 36 at 2.1 eV and 7.0 at 5.2 eV. It is already over 1 at 0.3 eV, the lowest energy that is looked at, so no onset is given.", "At 633 nm, depending on the polarisation, it reflects 54% across c and 60% along c, a contrast of 5 points by the unrounded values.", "The absorption of a small sphere of it in water has no strong, clear peak between 0.5 and 5 eV, but rises to 81 μm² per μm³ by 5 eV. The sphere's plasmon needs ε₁ near −3.5 and a small ε₂.", "From 2.22 eV to 2.71 eV, ε₁ is negative for one polarisation and positive for another, and that is the widest of several such stretches. But to count as hyperbolic it has to be larger in size than ε₂ in both, and no such range is 0.05 eV wide. Within that stretch it comes nearest at 2.44 eV, where ε is 6.5 + 30i across c and −5.0 + 23i along c."]}, "run_times": {"this_property": ["r²SCAN single point with independent-particle optics (12 atoms, 300 k-points, 187 bands, k·p interpolation between the k-points): 1.9 min on 4 vCPUs (AMD EPYC)."]}}